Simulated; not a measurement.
{"formula": "HgVCl3", "space_group": "P-1", "property": "Bader charges", "method": {"name": "r²SCAN+U+rVV10 (U = 1 eV on V), with Bader's analysis of the density", "program": "our DFT code", "known_error": "In our tests on over 100 crystals, our DFT code's and VASP's mean charges of an element differed by 0.01 e in the median, and by about 0.3 e at most, in perchlorates, where our DFT code's match a calculation with all the electrons."}, "notes": ["A Bader charge is not an oxidation state: in a salt it's usually smaller, and in an alloy it also counts how the atoms share the space.", "Our own script averages the atoms' charges, and gives any maximum of the density on a bond between two like atoms of a non-metal or metalloid to those atoms.", "Electrons between the atoms, as in an electride, count as an atom's unless the density has a maximum there.", "The values leave out spin–orbit coupling.", "The remaining notes are on the crystal's structure and ground state.", "r²SCAN+U+rVV10 can choose the wrong magnetic order, or give one to a crystal that really has none.", "With a U, an order of the d orbitals can distort a crystal far more than it really does."], "caution": "The crystal's structure or ground state is in some doubt; see the notes after the results.", "structure": {"cell": {"a": 5.76, "b": 6.039, "c": 8.765, "alpha": 80.81, "beta": 75.48, "gamma": 62.71}, "sites": [["Hg", "2i", 0.2479, 0.0002, 0.0002], ["V", "2i", 0.3382, 0.3341, 0.4994], ["Cl", "2i", 0.0587, 0.663, 0.3348], ["Cl", "2i", 0.2925, 0.6272, 0.6759], ["Cl", "2i", 0.3797, 0.0178, 0.3496]], "relaxed_in": "r²SCAN+U+rVV10 (U = 1 eV on V)", "starting_structure": "a calculated one from the Alexandria database"}, "values": {"mean_charges_e": {"Hg": 0.27, "V": 1.68, "Cl": -0.65}, "mean_basin_volumes_Å3": {"Hg": 34.8, "V": 9.6, "Cl": 27.1}}, "ground_state": {"method": "r²SCAN+U+rVV10", "program": "our DFT code", "energy_above_hull_meV_per_atom": 89, "magnetic_order": "ferromagnetic", "kind_of_order_is_decided_in_this_method": false}, "notes_on_the_results": {"notes": ["The basins leave out 4% of the cell, where the density is under 0.001 electrons per bohr³.", "The remaining notes are on the crystal's structure and ground state.", "The crystal's relaxation moved far from the starting structure.", "The crystal's relaxation began in space group R-3 with 10 atoms in the primitive cell, and didn't keep that symmetry.", "The magnetic order is undecided, since the lowest states are too close to rank with confidence.", "The crystal comes out as a metal with its U, which suits insulators: a U favours moments, and an order of charges or orbitals that would open a gap can be missed."]}, "run_times": {"this_property": ["Our DFT code, r²SCAN+U+rVV10 single point with Bader charges (10 atoms, 432 k-points, spin-polarised): 3.5 min on 16 vCPUs (Intel Xeon)."]}}